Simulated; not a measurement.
{"formula": "RhSb3", "space_group": "Im-3", "property": "a first look at the mean thermal expansion and, from orthorhombic up, each axis's", "method": {"name": "quasi-harmonic phonons in a learned potential, starting from the crystal as relaxed in r²SCAN", "program": "the learned potential PET-MAD", "settings": {"potential": "PET-MAD"}, "run_in": "PET-MAD", "by_quantity": ["bulk modulus: PET-MAD, Reuss's bound at 300 K, on a structure that the potential relaxed and DFT didn't", "Grüneisen parameter, linear thermal expansion: PET-MAD, quasi-harmonic to first order, on a structure that the potential relaxed and DFT didn't, at 300 K", "heat capacity: PET-MAD, quasi-harmonic to first order, at constant pressure, on a structure that the potential relaxed and DFT didn't, at 300 K", "mean linear thermal expansion: PET-MAD, quasi-harmonic to first order, on a structure that the potential relaxed and DFT didn't"], "in_general": "The potential, not DFT, relaxes the crystal, whose phonons are calculated with it pulled and pushed. Grüneisen's relation gives the expansion, at the volume of 0 K. A potential's phonons can change erratically with strain. Which axis expands most is often wrong. The potential gives the forces and stresses. Our own scripts relax the crystal and take its compliance and force constants by finite differences, phonopy interpolates those, and the scripts sum over the modes.", "caveats": ["This first-order formula was chosen here over the full quasi-harmonic one because it matched measured expansions better, and this crystal may have been among those compared."]}, "structure": {"cell": {"a": 9.312}, "sites": [["Rh", "8c", 0.25, 0.25, 0.25], ["Sb", "24g", 0, 0.1543, 0.3397]], "relaxed_in": "r²SCAN", "starting_structure": "a measured one from the Crystallography Open Database"}, "values": {"mean_linear_thermal_expansion_at_300_K_by_a_learned_potential_in_10⁻⁶/K": 7.7, "mean_linear_thermal_expansion_from_300_to_1000_K_by_a_learned_potential_in_10⁻⁶/K": 8.0, "mean_Grüneisen_parameter_at_300_K_by_a_learned_potential": 1.31, "thermal_pressure_coefficient_at_300_K_by_a_learned_potential_in_MPa/K": 2.05, "Reuss_bulk_modulus_at_300_K_by_a_learned_potential_in_GPa": "87.2 (and 90.2 at 0 K without vibrations)", "heat_capacity_at_constant_pressure_at_300_K_by_a_learned_potential_in_J/(K·mol_of_atoms)": 24.0, "thermal_expansion_along_a_at_300_K_by_a_learned_potential_in_10⁻⁶/K": 7.7, "thermal_expansion_along_b_at_300_K_by_a_learned_potential_in_10⁻⁶/K": 7.7, "thermal_expansion_along_c_at_300_K_by_a_learned_potential_in_10⁻⁶/K": 7.7}, "notes_on_the_results": {"notes": ["Thermal expansion, quasi-harmonic to first order, in the learned potential PET-MAD, which learned r²SCAN. The potential itself relaxed the crystal, to 25.14 Å³ per atom, and every value here is for that structure, which DFT didn't relax. The phonons are on a dense mesh, with the crystal pulled and pushed a little. It leaves out electrons, spins, defects, melting and other changes of phase, and any anharmonicity beyond the modes' shift with strain.", "At 300 K the mean linear coefficient is 7.7 × 10⁻⁶/K. The mean coefficient is 5.1 at 100 K, 7.2 at 200 K, 7.9 at 400 K, 8.0 at 500 K, 8.1 at 700 K, 8.1 at 1000 K and 8.1 at 1300 K, and averages 8.0 from 300 to 1000 K. The modes and the stiffness are kept as at 0 K, so a real crystal's coefficient usually rises further when hot.", "At 300 K the coefficient is the mean Grüneisen parameter, 1.31, times the heat capacity, 1.57 J/(K cm³), over three times the bulk modulus, 89.0 GPa by Reuss's bound, all at the volume that zero-point motion gives at 0 K. The first two multiply to the thermal pressure coefficient, by which the pressure rises at fixed volume: 2.05 MPa/K.", "The lowest third of the modes, at 85 cm⁻¹ on average and with 87% of their kinetic energy on Sb, have a Grüneisen parameter of 0.57, and add 1.1 × 10⁻⁶/K to the mean coefficient. For the middle third (148 cm⁻¹, 88% on Sb) those are 1.49 and 2.9, and for the highest (207 cm⁻¹, 50% on Rh) 1.91 and 3.6.", "Zero-point motion changes the static crystal's volume by +0.30%, and warming to 300 K by a further +0.48%. That takes the bulk modulus from the static crystal's 90.2 GPa to 87.2. The heat capacity at 300 K is 23.8 J/(K·mol of atoms) at constant volume, and 24.0 at constant pressure."]}, "run_times": {"this_calculation": ["The learned potential PET-MAD, relaxation (16 atoms): 14 s on 4 vCPUs (AMD EPYC).", "The learned potential PET-MAD, relaxation, and quasi-harmonic phonons in supercells (16-atom unit cell): 97 s on 4 vCPUs (AMD EPYC).", "Together these used 7.4 vCPU-minutes."]}}